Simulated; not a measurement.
{"material": "amorphous Ti₀.₇Mg₀.₃O₁.₇ on 4H-SiC", "family": "amorphous insulators on GaN and silicon carbide", "design": {"channel": "4H-SiC", "host": "Ti", "guest": "Mg", "share": 0.3, "nitrogen": 0}, "what": "one cell of amorphous Ti₀.₇Mg₀.₃O₁.₇", "formula": "Mg12Ti28O68", "method": "Quenched from the melt with the learned potential PET-MAD, which also gave the vibrations, and relaxed with its cell in r²SCAN (our DFT code). The gap with vibrations is from one snapshot, so its difference from the gap at rest is noisy. A gap is at Γ. It passes over one filled level for every 20 anions, and up to as many empty ones that are spread over fewer than ten atoms. The number of empty levels that are passed over is 0 in r²SCAN, 0 in HSE06, and in dielectric-dependent PBE0 0 at rest and 2 in the snapshot. So those four gaps may not all end on the same level. With no empty level passed over in each, and the same filled ones, the gaps would be 3.43, 4.64, 5.32 and 5.00 eV. Our DFT code is version 0.2.0, and VASP is version 6.6.1, in our patched build r10. PET-MAD gives forces in two ways, as the gradient of its energy and by a quicker direct prediction, which needn't agree with it. This cell was quenched with the gradient, and the glasses in the method's own check against measurements with the direct forces. The optical permittivity is from r²SCAN in VASP.", "check_against_measurements": {"summary": "Barriers for holes were compared with 18 photoemission values from three groups, mostly of simple oxides on GaN. A change of insulator within one group's values was 0.63 eV off, against 1.03 eV for predicting no change, but among the metal oxides alone it was hardly better than predicting no change. Barriers for electrons failed the same check (1.6 eV off, no better than no change), and oxynitrides, the interface's own dipole and the other properties are unchecked.", "properties": {"barrier for holes": {"bar": "missed, with an error in a change of 0.63 eV, where 0.5 was allowed and predicting no change gives 1.03", "least_change_taken_as_resolved": "0.65 eV"}}, "failed": {"barrier for electrons": "an error in a change of 1.63 eV, against a bar of 0.50 and 1.60 for predicting no change"}}, "known_limit": "Against 12 measured cases on GaN and SiC, ten of this method's conduction edges were within about 0.8 eV, as often high as low. MgO's was about 3 eV too low, and that of an oxide of Al and Ti 1.5 eV too high. So a change in the barrier for electrons between insulators was no better than predicting none.", "caveats": ["By our own rule, a cell is partly crystallised if its cations' strongest Bragg peak is over half a perfect crystal's. Glassy ones have 0.15 to 0.4 of it, and some lie between.", "The hybrid's gaps of these glasses can miss those of real films by about 2 eV either way. Silica's is 9.9 eV against a measured 8.9 (Afanas'ev and Stesmans, 2000), and MgO's barriers on GaN are 2.3 eV for holes and 0.1 for electrons, against a measured 1.2 and 2.8 (Supardan and colleagues, 2019)."], "quench_ps": 14.4, "partly_crystallised": false, "density_g_cm3": 3.35, "optical_permittivity_zz": 4.144, "gap_ev": {"r2scan": 3.43, "hse06": 4.637, "dielectric_dependent_pbe0": 5.324, "dielectric_dependent_pbe0_with_vibrations": 5.289}, "cations": {"Mg": {"anions_around": 5.333, "median_bond_angstrom": 2.088}, "Ti": {"anions_around": 5.214, "median_bond_angstrom": 1.902}}, "largest_force_left_ev_angstrom": 0.047, "structure_from_learned_potential": {"lattice_angstrom": [[11.125, 0.0, 0.0], [0.0, 11.125, 0.0], [0.0, 0.0, 11.125]], "sites_fractional": [["O", 0.4993, 0.9025, 0.5527], ["O", 0.3476, 0.4486, 0.6166], ["O", 0.1147, 0.1952, 0.5035], ["O", 0.7925, 0.2398, 0.8532], ["O", 0.635, 0.851, 0.8005], ["O", 0.5133, 0.6723, 0.9389], ["Ti", 0.593, 0.9613, 0.6751], ["Ti", 0.9093, 0.411, 0.2241], ["Ti", 0.0874, 0.7597, 0.9951], ["O", 0.3442, 0.0866, 0.1287], ["Ti", 0.6975, 0.8241, 0.261], ["O", 0.0221, 0.1634, 0.9639], ["O", 0.0142, 0.8375, 0.6033], ["Ti", 0.6409, 0.3749, 0.1518], ["Ti", 0.0443, 0.4905, 0.5906], ["O", 0.3122, 0.5561, 0.8295], ["Mg", 0.4496, 0.8813, 0.3779], ["Ti", 0.3344, 0.873, 0.6058], ["O", 0.5201, 0.4179, 0.7736], ["O", 0.9961, 0.5859, 0.7262], ["Mg", 0.1504, 0.4419, 0.034], ["Mg", 0.9987, 0.9127, 0.2052], ["Ti", 0.7424, 0.0754, 0.8754], ["O", 0.996, 0.3724, 0.915], ["O", 0.0852, 0.6009, 0.9777], ["O", 0.2332, 0.3413, 0.8999], ["Ti", 0.8614, 0.8821, 0.5281], ["O", 0.0341, 0.8111, 0.8501], ["O", 0.6215, 0.3348, 0.5398], ["O", 0.246, 0.7883, 0.7154], ["Mg", 0.2184, 0.758, 0.3446], ["O", 0.3317, 0.7618, 0.4815], ["O", 0.8221, 0.2933, 0.1439], ["O", 0.4444, 0.0544, 0.3437], ["Ti", 0.8873, 0.2528, 0.9868], ["O", 0.3133, 0.243, 0.708], ["Mg", 0.6171, 0.5832, 0.336], ["O", 0.3174, 0.5202, 0.0756], ["O", 0.8094, 0.7405, 0.6365], ["Mg", 0.1187, 0.2991, 0.33], ["O", 0.9161, 0.0564, 0.245], ["O", 0.7973, 0.6539, 0.9136], ["O", 0.1818, 0.1145, 0.3098], ["Ti", 0.1152, 0.0185, 0.4335], ["Ti", 0.7827, 0.5814, 0.6145], ["Mg", 0.8185, 0.7996, 0.8064], ["Mg", 0.288, 0.5694, 0.4836], ["O", 0.3429, 0.2431, 0.4542], ["O", 0.9564, 0.0357, 0.5068], ["O", 0.6175, 0.0127, 0.9669], ["Ti", 0.7768, 0.1091, 0.207], ["O", 0.0799, 0.3448, 0.6804], ["Ti", 0.4963, 0.0991, 0.0526], ["Ti", 0.3598, 0.4056, 0.7808], ["O", 0.2061, 0.0796, 0.8628], ["O", 0.1382, 0.626, 0.5621], ["O", 0.2368, 0.9839, 0.5358], ["O", 0.7529, 0.6617, 0.2345], ["O", 0.0917, 0.8797, 0.3509], ["O", 0.9493, 0.7731, 0.1039], ["O", 0.7347, 0.9574, 0.5885], ["O", 0.1611, 0.4205, 0.4708], ["Ti", 0.3435, 0.1588, 0.2981], ["Mg", 0.0353, 0.0034, 0.8723], ["O", 0.5276, 0.488, 0.2008], ["O", 0.5755, 0.2187, 0.1374], ["O", 0.8551, 0.9691, 0.839], ["O", 0.4408, 0.9128, 0.0233], ["O", 0.0215, 0.1287, 0.7391], ["Ti", 0.0924, 0.7333, 0.6897], ["O", 0.7479, 0.4856, 0.7392], ["Mg", 0.9358, 0.5361, 0.8863], ["Ti", 0.1044, 0.2577, 0.841], ["O", 0.672, 0.9832, 0.2196], ["O", 0.2601, 0.5916, 0.3056], ["Ti", 0.289, 0.923, 0.1037], ["O", 0.0624, 0.382, 0.1802], ["O", 0.7283, 0.1867, 0.3542], ["O", 0.5676, 0.7645, 0.3269], ["O", 0.6868, 0.7995, 0.0731], ["Ti", 0.7735, 0.3121, 0.4311], ["O", 0.4447, 0.1765, 0.9226], ["O", 0.415, 0.9775, 0.7392], ["Ti", 0.2427, 0.2984, 0.5575], ["O", 0.6342, 0.1114, 0.7383], ["Ti", 0.3535, 0.6338, 0.9637], ["O", 0.1221, 0.9227, 0.0738], ["O", 0.8878, 0.5236, 0.099], ["O", 0.9344, 0.3239, 0.3687], ["O", 0.6692, 0.4314, 0.0111], ["O", 0.8223, 0.8421, 0.3775], ["Ti", 0.9764, 0.18, 0.5972], ["Ti", 0.8198, 0.6712, 0.0841], ["Ti", 0.3618, 0.482, 0.2398], ["Mg", 0.6964, 0.2937, 0.7082], ["O", 0.6373, 0.5773, 0.5297], ["Mg", 0.6395, 0.5373, 0.876], ["O", 0.896, 0.5059, 0.5195], ["O", 0.3202, 0.8573, 0.2416], ["O", 0.8342, 0.26, 0.5888], ["O", 0.306, 0.3316, 0.2459], ["O", 0.7322, 0.4299, 0.3056], ["Ti", 0.5765, 0.8389, 0.961], ["Ti", 0.5209, 0.4569, 0.5553], ["O", 0.2621, 0.7655, 0.0044], ["Ti", 0.3485, 0.1103, 0.8057], ["O", 0.4506, 0.4968, 0.4153], ["O", 0.808, 0.1067, 0.0326]]}, "structure_after_r2scan": {"lattice_angstrom": [[11.005, -0.182, -0.354], [-0.182, 11.162, 0.185], [-0.354, 0.185, 10.992]], "sites_fractional": [["O", 0.5003, 0.8919, 0.5521], ["O", 0.3423, 0.4472, 0.6091], ["O", 0.1131, 0.1965, 0.49], ["O", 0.8116, 0.2301, 0.8876], ["O", 0.6466, 0.8732, 0.8143], ["O", 0.5105, 0.6924, 0.937], ["Ti", 0.5985, 0.9677, 0.6718], ["Ti", 0.876, 0.3939, 0.2214], ["Ti", 0.0799, 0.7489, 0.991], ["O", 0.3363, 0.0881, 0.1148], ["Ti", 0.6959, 0.8171, 0.2673], ["O", 0.0641, 0.1674, 0.9661], ["O", 0.0203, 0.8165, 0.5839], ["Ti", 0.6112, 0.37, 0.1578], ["Ti", 0.0393, 0.4804, 0.5652], ["O", 0.3107, 0.5585, 0.8157], ["Mg", 0.443, 0.8715, 0.3719], ["Ti", 0.3296, 0.8765, 0.5957], ["O", 0.5213, 0.4406, 0.7592], ["O", 0.9829, 0.5748, 0.711], ["Mg", 0.1583, 0.4292, 0.0458], ["Mg", 0.9882, 0.9477, 0.1676], ["Ti", 0.7571, 0.0718, 0.889], ["O", 0.0001, 0.3728, 0.9106], ["O", 0.0783, 0.5899, 0.9877], ["O", 0.2423, 0.3479, 0.8997], ["Ti", 0.8603, 0.8756, 0.5419], ["O", 0.0227, 0.7874, 0.8378], ["O", 0.6312, 0.341, 0.5499], ["O", 0.2508, 0.786, 0.7104], ["Mg", 0.2041, 0.7677, 0.321], ["O", 0.3177, 0.7681, 0.4684], ["O", 0.7829, 0.2727, 0.1459], ["O", 0.4297, 0.0471, 0.3465], ["Ti", 0.9312, 0.2324, 0.0225], ["O", 0.3036, 0.2433, 0.7049], ["Mg", 0.6104, 0.5797, 0.3434], ["O", 0.32, 0.5403, 0.0691], ["O", 0.8094, 0.7421, 0.6556], ["Mg", 0.1105, 0.2915, 0.3122], ["O", 0.9414, 0.0695, 0.2929], ["O", 0.7895, 0.6534, 0.9222], ["O", 0.1851, 0.1214, 0.2957], ["Ti", 0.1005, 0.021, 0.409], ["Ti", 0.8028, 0.5792, 0.6352], ["Mg", 0.8259, 0.8052, 0.822], ["Mg", 0.2872, 0.5801, 0.4771], ["O", 0.3468, 0.259, 0.4324], ["O", 0.9611, 0.0249, 0.5245], ["O", 0.6363, 0.0316, 0.9951], ["Ti", 0.794, 0.1095, 0.2381], ["O", 0.0825, 0.3507, 0.6676], ["Ti", 0.4937, 0.1033, 0.0507], ["Ti", 0.3579, 0.4107, 0.7752], ["O", 0.2416, 0.025, 0.8769], ["O", 0.1391, 0.6139, 0.5626], ["O", 0.226, 0.9832, 0.5237], ["O", 0.7484, 0.6579, 0.2433], ["O", 0.0827, 0.8882, 0.3226], ["O", 0.9504, 0.7718, 0.1043], ["O", 0.7366, 0.9606, 0.5932], ["O", 0.1574, 0.4216, 0.4531], ["Ti", 0.3505, 0.1606, 0.2819], ["Mg", 0.0585, 0.0069, 0.8814], ["O", 0.514, 0.485, 0.2113], ["O", 0.5229, 0.2227, 0.1662], ["O", 0.8749, 0.9727, 0.8556], ["O", 0.4458, 0.9255, 0.0166], ["O", 0.0523, 0.1325, 0.7435], ["Ti", 0.0944, 0.7204, 0.6861], ["O", 0.7661, 0.476, 0.7621], ["Mg", 0.9248, 0.5291, 0.8818], ["Ti", 0.1019, 0.2803, 0.8346], ["O", 0.688, 0.9837, 0.2377], ["O", 0.2465, 0.602, 0.2944], ["Ti", 0.2818, 0.9298, 0.0751], ["O", 0.0162, 0.3281, 0.1495], ["O", 0.7367, 0.1858, 0.3751], ["O", 0.5598, 0.759, 0.3221], ["O", 0.695, 0.8074, 0.0815], ["Ti", 0.773, 0.3187, 0.4493], ["O", 0.4548, 0.1812, 0.9115], ["O", 0.4244, 0.9912, 0.7199], ["Ti", 0.249, 0.3012, 0.54], ["O", 0.6558, 0.1152, 0.7465], ["Ti", 0.3493, 0.6464, 0.9482], ["O", 0.1105, 0.9246, 0.0483], ["O", 0.8812, 0.5211, 0.1139], ["O", 0.9357, 0.3396, 0.3727], ["O", 0.6304, 0.4292, 0.0143], ["O", 0.8164, 0.8297, 0.3946], ["Ti", 0.9891, 0.1703, 0.5959], ["Ti", 0.8178, 0.6707, 0.0943], ["Ti", 0.3464, 0.4943, 0.2389], ["Mg", 0.7257, 0.29, 0.7245], ["O", 0.6433, 0.5792, 0.5491], ["Mg", 0.6395, 0.5396, 0.876], ["O", 0.8735, 0.4996, 0.5143], ["O", 0.3137, 0.8592, 0.2176], ["O", 0.8493, 0.2562, 0.6003], ["O", 0.2592, 0.3578, 0.2142], ["O", 0.7222, 0.4213, 0.3046], ["Ti", 0.5803, 0.8519, 0.9666], ["Ti", 0.5271, 0.461, 0.5683], ["O", 0.2528, 0.7709, 0.9832], ["Ti", 0.3503, 0.1045, 0.7985], ["O", 0.4481, 0.5113, 0.422], ["O", 0.8698, 0.0799, 0.0709]]}, "run_times": ["r²SCAN and HSE06 on the channel's crystal in our DFT code (8 atoms): 8 s on 16 vCPUs (Intel Xeon).", "melt and quench of the insulator on the channel with PET-MAD, 10 runs (280 atoms): 852 to 2,344 s each on 16 vCPUs (AMD EPYC, Intel Xeon).", "r²SCAN relaxation of the stack in our DFT code, 10 runs (376 atoms): 196 to 450 s each on 16 vCPUs (AMD EPYC, Intel Xeon).", "melt, quench and vibrations of the glass with PET-MAD, on its energy's gradient, 6 runs (108 atoms): 3,245 to 3,509 s each on 4 vCPUs (AMD EPYC).", "r²SCAN relaxation of the glass in our DFT code, 6 runs (108 atoms): 197 to 455 s each on 16 vCPUs (AMD EPYC).", "levels of the glass in our DFT code, once with HSE06 and twice with dielectric-dependent PBE0, 6 runs (108 atoms): 265 to 633 s each on 16 vCPUs (AMD EPYC, Intel Xeon)."]}